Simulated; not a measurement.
{"formula": "Ac2GeAt2", "space_group": "R-3m", "property": "refractive index and optical absorption", "method": {"name": "r²SCAN with spin–orbit coupling, by independent particles, with the shift that would give HSE06's gap without the coupling, and without excitons, local fields or phonons", "program": "dft", "known_error": "In our tests it missed 15 measured gaps of compounds of Tl, Pb or Bi by 0.4 eV on average, mostly too low, and eight refractive indices were 4% too high."}, "notes": ["Each transition is smeared by 0.1 eV, which limits how well an onset is placed.", "Local fields would lower the index and the absorption most for light polarised perpendicular to its layers. In our tests on four layered semiconductors, that index less the one within the layers was 0.2 to 0.6 too high, so a large birefringence may be half the real one, and a small one many times too small or of the wrong sign.", "The remaining notes are on the crystal's structure and ground state.", "Nearly all the compounds of At from which the hull is built are copies of like elements' compounds, so a missing competing phase is likelier than usual.", "Spin–orbit coupling, left out unless a result names it, is strong in At. In our r²SCAN tests it raised four astatides' formation energies by 0.2 eV per At atom, lowered KAtF₄'s by as much, and narrowed the astatides' gaps by up to 0.9 eV.", "With spin–orbit coupling a gap in r²SCAN+rVV10 is usually too narrow, so it needn't be nearer the real one than the gap without."], "caution": "The crystal's structure or ground state is in some doubt; see the notes after the results.", "values": {"refractive_index_at_long_wavelengths": 3.24, "electronic_permittivity": 10.5, "refractive_index_at_589_nm": 2.56, "refractive_index_at_589_nm_by_polarisation": {"across c": 2.29, "along c": 3.04}, "birefringence_at_long_wavelengths": 0.577, "birefringence_at_589_nm": 0.759, "abbe_number": null, "onset_of_direct_absorption_at_1_per_μm_eV": 0.72, "onset_above_band_gap_eV": 0.0, "onset_of_direct_absorption_at_10_per_μm_eV": 0.88, "direct_absorption_at_589_nm_per_μm": 18, "efficiency_of_an_ideal_solar_cell_0.5_μm_thick_by_direct_absorption_percent": 24.3}, "structure": {"cell": {"a": 4.665, "c": 33.914}, "sites": [["Ac", "6c", 0, 0, 0.3841], ["Ge", "3a", 0, 0, 0], ["At", "6c", 0, 0, 0.2162]], "relaxed_in": "r²SCAN+rVV10", "starting_structure": "a guess, made by putting other elements into another crystal's structure, with its cell estimated from like compounds, by learned potentials and a fit to DFT's volumes"}, "ground_state": {"method": "r²SCAN+rVV10", "program": "dft", "energy_above_hull_meV_per_atom": 0, "magnetic_order": "none"}, "notes_on_the_results": {"notes": ["Every transition is moved up by 0.17 eV, which without the coupling would make the least direct gap 0.85 eV, as in HSE06. The coupling narrows r²SCAN's least direct gap by 0.13 eV, to 0.55 eV, which the shift makes 0.72 eV. It narrows r²SCAN's band gap by 0.13 eV, and the same change turns the 0.85 eV in HSE06 into 0.72 eV.", "Some polarisation reaches 1 per μm at 0.72 eV, and at 1.05 eV all of them do, a spread of 0.32 eV. By axis, it is first reached at 0.72 eV across c and 1.05 eV along c.", "Up to 8 eV, the mean ε₂, smoothed by 0.1 eV, has peaks of 7.0 at 0.9 eV, 4.6 at 2.0 eV and 9.5 at 4.8 eV.", "Light of 589 nm lies above the direct gap, so the index there is the real part of a complex one, which we haven't tested and which can change fast with the wavelength. The mean index doesn't rise from 656 nm to 486, where it is 2.85 and 2.62, so it has no Abbe number.", "Sunlight (AM1.5G) offers 59.4 mA/cm² above the band gap of 0.72 eV, of which a film 500 nm thick on a mirror, with no reflection at its front, absorbs 59.3. With only the radiative loss of a perfect absorber with that gap, a film's efficiency would be 24.3%.", "Without the coupling, by the same functional and shift, absorption would reach 1 per μm at 0.85 eV, which is at its band gap of 0.85 eV; the spread between polarisations would be 0.20 eV; at 589 nm the absorption would be 17 per μm and the index 2.51; a film's efficiency would be 27.4%.", "The remaining notes are on the crystal's structure and ground state.", "At its size, the gap in r²SCAN+rVV10 is typically 20 to 40% too narrow, by our tests, and can be under half the real one."]}, "run_times": {"this_property": ["r²SCAN single point, 2 runs (5 atoms): 10 s (50 k-points) and 23 s (242 k-points) on 4 vCPUs (Intel Xeon).", "r²SCAN single point with band energies, 2 runs (5 atoms, 121 k-points): 21 s (bands at 28 k-points) and 35 s (bands at 89 k-points) on 4 vCPUs (Intel Xeon).", "HSE06 single point with band energies (5 atoms, 100 k-points, bands at 3 k-points): 49 s on 32 vCPUs (Intel Xeon).", "r²SCAN+SOC single point with band energies (5 atoms, 100 k-points, with a search for the band edges over many further k-points): 2.1 min on 16 vCPUs (Intel Xeon).", "r²SCAN+SOC ground state and band symmetries (5 atoms, 6×6×6 k-mesh): 64 s on 16 vCPUs (Intel Xeon).", "r²SCAN+SOC single point with independent-particle optics (5 atoms, 256 k-points, 6,912-point k-mesh for the optics, 120 empty bands): 16 min on 32 vCPUs (AMD EPYC).", "r²SCAN single point with independent-particle optics (5 atoms, 256 k-points, 6,912-point k-mesh for the optics, 60 empty bands): 1.8 min on 16 vCPUs (AMD EPYC).", "r²SCAN single point with independent-particle optics (5 atoms, 200 k-points, 60 empty bands, k·p interpolation between the k-points): 5.6 min on 4 vCPUs (Intel Xeon).", "Together these used 11 vCPU-hours."]}}